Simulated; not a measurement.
{"formula": "Li2CN2", "space_group": "I4/mmm", "property": "point defect", "of": {"defect": "Cd on Li's site"}, "method": {"name": "HSE06 supercell at one k-point, with the atoms held where r²SCAN left them after a search in PBEsol, and corrected for its size", "program": "VASP 6.6.1, with our DFT code for the band gap and the permittivities, and pydefect 0.10.1 for the correction"}, "notes": ["Charges from +1 to −1 were calculated, in a supercell of 80 atoms whose images lie 10.3 Å apart. There, at one mean-value k-point, away from Γ, VASP relaxed eleven defect structures with PBEsol, and then, with r²SCAN, the best at each charge that the defect held. A relaxation stops, often at its first step in the second functional, once it is predicted to gain under 4 meV more in the first or 8 meV in the second, and that gain is counted. One that runs out of steps may have up to 50 meV left. The size correction (after Kumagai and Oba) uses a static permittivity of 4.0 to 7.0 by axis.", "The remaining notes are on the crystal's structure and ground state.", "The gap in r²SCAN is typically 20 to 30% too narrow, by our tests."], "caution": "Some of these results are doubtful; see the notes after them.", "values": {"host_band_gap_eV": 4.89, "stable_charges": [1, -1], "transition_levels": [{"charges": "+1/-1", "above_valence_band_eV": 3.2, "below_conduction_band_eV": 1.69}]}, "structure": {"cell": {"a": 3.656, "c": 8.705}, "sites": [["Li", "4d", 0, 0.5, 0.25], ["C", "2a", 0, 0, 0], ["N", "4e", 0, 0, 0.141]], "relaxed_in": "r²SCAN", "starting_structure": "a measured one from the Crystallography Open Database"}, "ground_state": {"method": "r²SCAN", "program": "our DFT code", "energy_above_hull_meV_per_atom": 0, "magnetic_order": "none"}, "notes_on_the_results": {"notes": ["VASP then ran HSE06 on three of the defect's structures and on the perfect cell, with the atoms held. Those are the states that were stable in r²SCAN or might become so, and the hybrid hasn't tested any other charge. The valence-band top is the perfect cell's highest level, moved by r²SCAN's step from its k-point to the true top, and the gap of 4.9 eV is HSE06's by our DFT code.", "As the Fermi level rises through the gap, the defect's charge goes from +1 to −1. (+1/−1) lies 3.20 eV above the valence-band top and 1.69 eV below the conduction-band bottom. It takes more than one electron at once (negative U), and there the charge 0 lies 0.28 eV higher.", "Counting from the valence-band top, the study from r²SCAN's energies, in the same gap, has (+1/−1) at 3.07 eV.", "At a charge of +1, it has 4 N at 2.19 Å, where Li had 4 N at 2.06 Å. At a charge of −1, it has 4 C at 2.69 to 2.91 Å, 7 Li at 2.74 to 3.04 Å and 9 N at 2.85 to 3.16 Å, where Li had 4 N at 2.06 Å, 2 Li at 2.59 Å and 2 C at 2.84 Å (of which 1 N is now 4.66 Å away), and lies 2.6 Å off the site.", "At a charge of −1 it has moved so far that it is really an interstitial beside a vacancy. Only the nearest neighbours are listed, so longer bonds may be left out.", "HSE06 often makes so wide a gap too narrow, by a few tenths of an eV or, in the widest, by over 2 eV, so levels may lie further from one edge or both than is given, and one just inside the true gap may be missed.", "The remaining notes are on the crystal's structure and ground state.", "Learned potentials relaxed some other structures of this formula and put them higher, and DFT didn't calculate them, so one may still be lower."], "on_the_method": {"known_error": "Twenty donors' levels were 0.13 eV from measured ones on average, but the eight deeper than 0.1 eV were 0.3 off and the worst 1.2."}}, "run_times": {"this_property": ["Our DFT code, r²SCAN single point (5 atoms, 147 k-points): 4 s on 4 vCPUs (AMD EPYC).", "Our DFT code, HSE06 single point with band energies (5 atoms, 75 k-points, bands at 1 k-point): 4 s on 16 vCPUs (AMD EPYC).", "Our DFT code, r²SCAN single point with band energies (5 atoms, 432 k-points, bands at 4 k-points): 5 s on 4 vCPUs (AMD EPYC).", "Our DFT code, r²SCAN DFPT Γ-point phonons, permittivity and Born charges with their ground state (5 atoms, 147 k-points, further k-points of its own for the field's response): 12 s on 4 vCPUs (AMD EPYC).", "pydefect, finite-size charge corrections, 12 runs: 2 to 4 s each on 4 vCPUs (AMD EPYC), summing to 33 s.", "Its runs, timed or not, include those on the perfect crystal, and the semilocal search for the defect's structures."]}}